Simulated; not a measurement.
{"formula": "K2PuO2F4", "space_group": "C2/m", "property": "magnetic ground state among collinear orders", "method": {"name": "r²SCAN", "program": "dft", "known_error": "On compounds of Ce, Yb and the actinides in our tests, it told rightly whether a magnet has a net moment or is an antiferromagnet in 29 of 41, and gave moments to 30 of 43 that have no magnetic order."}, "notes": ["The moments are spins alone, and a site's is that within a sphere whose radius is about 0.4 of its atom's shortest bond.", "The values with spin–orbit coupling rest on a further run, with no atom moved and the spins started along c. All the others leave it out. A small change in an actinide's spin doesn't show that the coupling matters little.", "A partly filled 5f shell has several states in r²SCAN, and a calculation can end in one that is up to 0.1 eV per atom above the lowest, with another gap and another ranking of the magnetic orders.", "The moments on plutonium are the spins alone, without the orbital moment, which opposes the spin and is usually as large or larger. The real moments on plutonium, and their order, may be quite different, or they may vanish.", "r²SCAN puts the filled 5f levels of plutonium too high and the empty ones too low, so the real gap may be much wider than r²SCAN's, as it was by 1.5 to 2 eV in our tests of three dioxides."], "caution": "Some of these results are doubtful; see the notes after them.", "structure": {"cell": {"a": 10.261, "b": 6.321, "c": 4.498, "beta": 91.41}, "sites": [["K", "4i", 0.34, 0, 0.6978], ["Pu", "2a", 0, 0, 0], ["O", "4i", 0.127, 0, 0.2717], ["F", "8j", 0.1056, 0.262, 0.7903]], "relaxed_in": "r²SCAN", "starting_structure": "a calculated one from the Alexandria database"}, "values": {"magnetic_order": "ferromagnetic", "kind_of_order_is_decided_in_this_method": false, "net_moment_μB_per_formula_unit": 2.0, "magnetisation_T": 0.16, "site_moments_μB": {"Pu": 1.65, "O": -0.1}, "with_spin_orbit": {"sizes_of_spin_moments_μB": {"Pu": 1.52}, "net_spin_moment_μB_per_formula_unit": 1.88}, "without_it_on_the_same_k_points": {"sizes_of_spin_moments_μB": {"Pu": 1.65}, "net_spin_moment_μB_per_formula_unit": 2.0}, "list_of_orders": [{"order": "parallel spins", "energy_meV_per_magnetic_atom": 0}, {"order": "spins opposed in none of the Pu–Pu pairs at 4.50 Å and all at 6.03 Å", "energy_meV_per_magnetic_atom": 0.0}, {"order": "spins opposed in none of the Pu–Pu pairs at 4.50 Å and half at 6.03 Å", "energy_meV_per_magnetic_atom": 0.0}, {"order": "spins opposed in all of the Pu–Pu pairs at 4.50 Å and none at 6.03 Å", "energy_meV_per_magnetic_atom": 0.2}]}, "ground_state": {"method": "r²SCAN", "program": "dft", "energy_above_hull_meV_per_atom": 17}, "notes_on_the_results": {"notes": ["By their coarse meshes of k-points, the list's energies can be several meV off.", "The lowest orders that were compared lie within 1 meV per magnetic atom of each other, so in this method the crystal would order only below about 10 K, if at all, unless other pairs of spins couple more strongly.", "The magnetic order is undecided, since the lowest states are too close to rank with confidence. One of them has opposed spins and no net moment, and the values are for another.", "This is the lowest state found from seven collinear starts. The list's distances and energies, per Pu, are from rougher runs with fewer k-points, on the structure relaxed from parallel spins. With the full k-points, and relaxed only where that promised a gain, the best other state lies within 0.1 meV per Pu of it. In the rougher runs, an opposed order at +0.3 meV per Pu has a gap in r²SCAN that is 0.05 eV wider than parallel spins'. The list leaves out further states, from +0.2 up."]}}